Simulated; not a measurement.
{"formula": "Cu2ZnGeS4", "space_group": "I-4", "property": "a U for most anions' p and metals' d shells, and the gap", "method": {"name": "ACBN0, starting from the crystal as relaxed in r²SCAN", "program": "Octopus 16.4; Quantum ESPRESSO 7.5", "run_in": "PBEsol+U by ACBN0", "as_run": ["Octopus calculated a U, less its J, for each shell below, from its own orbitals and occupations by ACBN0, self-consistently in PBEsol, without spin or spin–orbit coupling and with no atom moved."], "by_quantity": ["band gap: PBEsol with ACBN0's U's"], "in_general": "ACBN0 gives most anions' p shells and most metals' filled or filling d shells a U, from their Hartree–Fock energy, self-consistently in PBEsol without spin–orbit coupling. Its orbitals aren't orthogonalised, which can change gaps by 1 eV. A magnet starts from its ground state's order, and its orbitals' states aren't searched. On 67 crystals, four magnetic, our tests missed measured gaps by 0.5 eV on average, and by up to 2.4. Octopus calculates the U's and the bands, and Quantum ESPRESSO checks the gap with the same U's. Our own scripts read the gaps from them."}, "notes": ["Octopus calculated a U, less its J, for each shell below, from its own orbitals and occupations by ACBN0, self-consistently in PBEsol, without spin or spin–orbit coupling and with no atom moved.", "The band edges were sought on the k-mesh, and at the ground state's own edges and nearest valleys."], "structure": {"cell": {"a": 5.308, "c": 10.526}, "sites": [["Cu", "2a", 0, 0, 0], ["Cu", "2c", 0, 0.5, 0.25], ["Zn", "2b", 0, 0, 0.5], ["Ge", "2d", 0, 0.5, 0.75], ["S", "8g", 0.2423, 0.2501, 0.8729]], "relaxed_in": "r²SCAN", "starting_structure": "a calculated one from the Materials Cloud three-dimensional crystals database, as copied in the data set Massive Atomic Diversity"}, "values": {"band_gap_by_ACBN0_in_eV": 1.34, "mean_U_of_the_most_electronegative_anion's_p_shell_by_ACBN0_in_eV": 2.6}, "notes_on_the_results": {"notes": ["Hubbard U: Cu1 3d 5.14, Cu2 3d 5.17, Ge 3d 20.74, Zn 3d 10.46 and S 3p 2.62 eV. No other shell gets one. A state counts towards a U by its share on that shell, so the U is smaller, often by half, where the shell's band mixes with another.", "Band gap: those U's give 1.34 eV (Quantum ESPRESSO, which checks it, gives 1.37 eV). It is direct. In plain PBEsol, on the same structure, the gap is 0.60 eV."]}, "run_times": {"this_calculation": ["Octopus, PBEsol ACBN0 self-consistent DFT+U ground state with a second run without U (8 atoms, 4×4×4 k-mesh, 38×32×38 real-space grid): 15 min on 16 vCPUs (Intel Xeon)."]}}